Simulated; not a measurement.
{"formula": "Sc3RhIn2AlGe2", "space_group": "Amm2", "property": "orbital make-up of the electronic states", "method": {"name": "r²SCAN, with Löwdin's projections of the states", "program": "our DFT code", "known_error": "In our tests on 61 crystals, our DFT code and VASP agreed within 0.05 eV on a centre and 1 point on a share nine times in ten, but another choice of orbitals often changes a share by 10 to 60% of itself, and typically moves a centre by 0.1 eV, or by 0.3 for an early metal's d and 0.7 for a metal's p."}, "notes": ["Our DFT code projects the states on free atoms' orbitals, made orthogonal by Löwdin's method, and our own script averages over energy, so counts and shares are approximate.", "A shell's centre is the mean energy of the middle 80% of its filled states, over all its element's atoms, and its marks are the means around their 10% and 90% points. Its count includes its share of the bonds, so a formally empty shell has one too.", "Energies are from the Fermi level, and states are counted down to −12 eV, or −17 for Sc 3d, In 5s, In 5p, Al 3p, Ge 4s and Ge 4p. A shell may have gaps between its marks, so its centre is a mean and needn't be a level. Weight in a distant band can pull a mark far out, and the centre too.", "Densities of states are of both spins, and are converged to about 5%, except beside narrow peaks and in dips. Those at the Fermi level are averaged over about 0.1 eV, so beside a steep edge they take in its tail.", "The rest of the states lies in shells that aren't named, such as most elements' outer s, or in no orbital, as between the atoms. Most metals' empty p shells aren't projected on, so their neighbours' counts and shares take in part of that weight.", "The d shell of Sc is wide enough to take in part of the neighbours' states, so its weight in the filled states and at the Fermi level can be too high.", "These states are calculated without spin–orbit coupling, which would split In 5p."], "values": {"filled_shells": {"Sc 3d": {"electrons_per_atom": 1.9, "centre_eV": -2.24, "lower_mark_eV": -6.1, "upper_mark_eV": -0.4}, "Rh 4d": {"electrons_per_atom": 8.4, "centre_eV": -3.06, "lower_mark_eV": -4.5, "upper_mark_eV": -1.9}, "In 5s": {"electrons_per_atom": 1.0, "centre_eV": -6.87, "lower_mark_eV": -10.3, "upper_mark_eV": -2.7}, "In 5p": {"electrons_per_atom": 2.3, "centre_eV": -3.86, "lower_mark_eV": -9.0, "upper_mark_eV": -1.1}, "Al 3p": {"electrons_per_atom": 2.2, "centre_eV": -4.06, "lower_mark_eV": -9.1, "upper_mark_eV": -1.2}, "Ge 4s": {"electrons_per_atom": 1.3, "centre_eV": -9.4, "lower_mark_eV": -10.9, "upper_mark_eV": -4.7}, "Ge 4p": {"electrons_per_atom": 3.2, "centre_eV": -3.41, "lower_mark_eV": -6.6, "upper_mark_eV": -1.6}}, "states_at_the_fermi_level_per_eV_per_atom": 0.34, "mean_states_per_eV_per_atom_in_ranges_from_the_fermi_level": {"−1.5 to 0 eV": 0.36, "−0.3 to 0 eV": 0.29, "0 to 0.3 eV": 0.47, "0 to 1.5 eV": 0.66}, "shares_at_the_fermi_level_percent": {"Sc 3d": 63, "In 5p": 12, "Rh 4d": 8, "Ge 4p": 5, "Al 3p": 4, "Ge 4s": 1, "In 5s": 1, "the rest": 6}, "states_at_the_fermi_level_per_eV_per_atom_of_its_element": {"Sc 3d": 0.64, "Rh 4d": 0.25, "In 5s": 0.015, "In 5p": 0.18, "Al 3p": 0.13, "Ge 4s": 0.017, "Ge 4p": 0.076}}, "structure": {"cell": {"a": 4.102, "b": 12.113, "c": 6.858}, "sites": [["Sc", "2a", 0, 0, 0], ["Sc", "4d", 0, 0.2027, 0.376], ["Rh", "2a", 0, 0, 0.5549], ["In", "4e", 0.5, 0.1244, 0.7015], ["Al", "2b", 0.5, 0, 0.3408], ["Ge", "4e", 0.5, 0.1602, 0.0893]], "relaxed_in": "r²SCAN", "starting_structure": "a calculated one from the Open Quantum Materials Database"}, "ground_state": {"method": "r²SCAN", "program": "our DFT code", "energy_above_hull_meV_per_atom": 45, "magnetic_order": "none"}, "notes_on_the_results": {"notes": ["Within 1.5 eV of the Fermi level the density of states, per eV and atom and averaged over about 0.1 eV, is highest (0.95) at +0.95 eV. Within 1.5 eV of the Fermi level it is lowest (0.21) at −0.60 eV."]}, "run_times": {"this_property": ["Our DFT code, r²SCAN single point with density of states (9 atoms, 324 k-points, 1,936-point k-mesh for the density of states): 32 s on 16 vCPUs (AMD EPYC)."]}}